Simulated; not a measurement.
{"material": "amorphous La₀.₆Ba₀.₄O₁.₃ on Ge", "family": "amorphous insulators on silicon, germanium and other cubic channels", "design": {"channel": "Ge", "host": "La", "guest": "Ba", "share": 0.4, "nitrogen": 0}, "what": "one cell of amorphous La₀.₆Ba₀.₄O₁.₃", "formula": "Ba16La24O52", "method": "Quenched from the melt with the learned potential PET-MAD, which also gave the vibrations, and relaxed with its cell in r²SCAN (our DFT code). The gap with vibrations is from one snapshot, so its difference from the gap at rest is noisy. A gap is at Γ. It passes over one filled level for every 20 anions, and up to as many empty ones that are spread over fewer than ten atoms. The optical permittivity is from r²SCAN in VASP.", "check_against_measurements": {"summary": "This method failed its check, against internal photoemission from one group on 12 channels and photoemission from seven groups on silicon. Between channels, a change in the insulator's conduction edge over the channel's valence edge was 0.68 eV off (root mean square), where 0.5 was allowed and predicting no change gives 0.70. A change of insulator was 0.69 eV off for electrons, against 0.64, and 0.87 for holes, against 0.92. Without silica, both were about twice as far off as predicting no change. Against internal photoemission, the conduction edges of insulators other than silica lay 0.5 eV too low on silicon, on average, and 0.5 eV too high on germanium. Barriers for holes were 0.7 eV too high on average, and Al₂O₃'s and HfO₂'s on silicon 0.9 to 2.3 eV too high. Nine of the alloy channels weren't compared, SiGe among them. The channel's gap, which the barrier for electrons subtracts, is unchecked, as are the density, the permittivity and the bonds.", "properties": {}}, "caveats": ["By our own rule, a cell is partly crystallised if its cations' strongest Bragg peak is over half a perfect crystal's. Glassy ones have 0.15 to 0.4 of it, and some lie between.", "The hybrid's gaps of these glasses can miss those of real films by about 2 eV either way. Silica's is 9.9 eV against a measured 8.9 (Afanas'ev and Stesmans, 2000)."], "quench_ps": 13.8, "partly_crystallised": false, "density_g_cm3": 5.536, "optical_permittivity_zz": 3.825, "gap_ev": {"r2scan": 3.05, "hse06": 3.959, "dielectric_dependent_pbe0": 4.781, "dielectric_dependent_pbe0_with_vibrations": 4.638}, "cations": {"Ba": {"anions_around": 5.188, "median_bond_angstrom": 2.667}, "La": {"anions_around": 5.667, "median_bond_angstrom": 2.425}}, "largest_force_left_ev_angstrom": 0.119, "structure_from_learned_potential": {"lattice_angstrom": [[12.479, 0.0, 0.0], [0.0, 12.479, 0.0], [0.0, 0.0, 12.479]], "sites_fractional": [["O", 0.367, 0.4751, 0.7139], ["Ba", 0.057, 0.2531, 0.6225], ["O", 0.5306, 0.0251, 0.8355], ["O", 0.9851, 0.0638, 0.6157], ["O", 0.9657, 0.4599, 0.7087], ["O", 0.3368, 0.1435, 0.9852], ["O", 0.3292, 0.6117, 0.2394], ["La", 0.6228, 0.0229, 0.2567], ["Ba", 0.4743, 0.7409, 0.3143], ["Ba", 0.3673, 0.0555, 0.3985], ["O", 0.9892, 0.3114, 0.2052], ["O", 0.364, 0.8707, 0.5056], ["La", 0.7806, 0.5752, 0.3358], ["Ba", 0.9331, 0.4822, 0.116], ["La", 0.379, 0.9785, 0.0818], ["O", 0.0162, 0.1906, 0.4164], ["O", 0.2738, 0.944, 0.7588], ["La", 0.7315, 0.7891, 0.5446], ["O", 0.4025, 0.1246, 0.6022], ["Ba", 0.7701, 0.7822, 0.1947], ["La", 0.4438, 0.4095, 0.8731], ["O", 0.5408, 0.5702, 0.9283], ["O", 0.0045, 0.0727, 0.0745], ["O", 0.9161, 0.4804, 0.4243], ["O", 0.2585, 0.1286, 0.2318], ["La", 0.3588, 0.4736, 0.3501], ["O", 0.4802, 0.7442, 0.7096], ["O", 0.8957, 0.7212, 0.5096], ["La", 0.3515, 0.1143, 0.795], ["O", 0.5024, 0.1728, 0.2955], ["Ba", 0.8382, 0.1604, 0.1071], ["Ba", 0.1156, 0.9834, 0.2102], ["Ba", 0.9202, 0.9032, 0.0002], ["O", 0.6884, 0.8662, 0.3745], ["O", 0.7763, 0.669, 0.7049], ["O", 0.0242, 0.4137, 0.9524], ["La", 0.8275, 0.5056, 0.5917], ["O", 0.7757, 0.0307, 0.9215], ["Ba", 0.2222, 0.543, 0.0935], ["O", 0.0025, 0.8851, 0.8157], ["O", 0.7552, 0.9658, 0.1353], ["Ba", 0.5398, 0.5539, 0.6161], ["O", 0.5167, 0.3594, 0.5164], ["O", 0.2661, 0.3765, 0.2065], ["La", 0.7163, 0.6112, 0.8698], ["O", 0.5391, 0.3194, 0.0207], ["Ba", 0.1481, 0.9528, 0.5826], ["O", 0.4995, 0.2569, 0.7798], ["O", 0.4494, 0.9354, 0.2485], ["O", 0.4999, 0.3992, 0.2442], ["O", 0.6389, 0.6277, 0.2136], ["La", 0.6116, 0.3043, 0.3608], ["La", 0.3533, 0.31, 0.6013], ["O", 0.7456, 0.2138, 0.7877], ["O", 0.9742, 0.2102, 0.8167], ["O", 0.7476, 0.9589, 0.6232], ["O", 0.7514, 0.1619, 0.3138], ["La", 0.402, 0.2542, 0.1436], ["La", 0.1483, 0.266, 0.3027], ["O", 0.4629, 0.8369, 0.9895], ["O", 0.2908, 0.4196, 0.9594], ["La", 0.3203, 0.7247, 0.5918], ["La", 0.1764, 0.8569, 0.881], ["La", 0.421, 0.7055, 0.8767], ["O", 0.7602, 0.3312, 0.5152], ["Ba", 0.9787, 0.7145, 0.7067], ["La", 0.039, 0.7175, 0.402], ["O", 0.2454, 0.3363, 0.4513], ["Ba", 0.1681, 0.48, 0.8017], ["O", 0.7445, 0.4114, 0.2473], ["Ba", 0.1219, 0.2282, 0.9678], ["Ba", 0.8831, 0.0207, 0.4466], ["La", 0.6371, 0.9163, 0.9677], ["O", 0.2315, 0.253, 0.7403], ["La", 0.6158, 0.4762, 0.1121], ["O", 0.6878, 0.608, 0.4863], ["O", 0.2339, 0.6805, 0.8585], ["O", 0.1333, 0.7405, 0.5725], ["O", 0.2073, 0.8948, 0.054], ["O", 0.7753, 0.4726, 0.9841], ["La", 0.8804, 0.3049, 0.3634], ["O", 0.0468, 0.894, 0.3887], ["O", 0.7514, 0.7636, 0.9717], ["O", 0.9325, 0.6681, 0.2502], ["La", 0.8767, 0.3627, 0.8433], ["La", 0.6452, 0.2801, 0.6517], ["Ba", 0.5189, 0.9501, 0.6456], ["O", 0.7015, 0.441, 0.7264], ["La", 0.6073, 0.1709, 0.9169], ["O", 0.3994, 0.6134, 0.4735], ["O", 0.5577, 0.0618, 0.0737], ["La", 0.8667, 0.0569, 0.7568]]}, "structure_after_r2scan": {"lattice_angstrom": [[12.433, 0.7, -0.065], [0.7, 12.621, -0.706], [-0.065, -0.706, 12.24]], "sites_fractional": [["O", 0.3205, 0.487, 0.6952], ["Ba", 0.1031, 0.2414, 0.6034], ["O", 0.5346, 0.0429, 0.8085], ["O", 0.0234, 0.0781, 0.6256], ["O", 0.9784, 0.4252, 0.6983], ["O", 0.3256, 0.1274, 0.9985], ["O", 0.1878, 0.5978, 0.2992], ["La", 0.6559, 0.0434, 0.2554], ["Ba", 0.4492, 0.7337, 0.3539], ["Ba", 0.4087, 0.0526, 0.4147], ["O", 0.0031, 0.2749, 0.1851], ["O", 0.3689, 0.8813, 0.4994], ["La", 0.7567, 0.5831, 0.3468], ["Ba", 0.9117, 0.4714, 0.1294], ["La", 0.4095, 0.9697, 0.0923], ["O", 0.0283, 0.1963, 0.4109], ["O", 0.2727, 0.9643, 0.7737], ["La", 0.7272, 0.8266, 0.5343], ["O", 0.3148, 0.1484, 0.6095], ["Ba", 0.6858, 0.7819, 0.1772], ["La", 0.4189, 0.422, 0.8635], ["O", 0.5339, 0.5616, 0.9338], ["O", 0.0593, 0.966, 0.0823], ["O", 0.9268, 0.4814, 0.3973], ["O", 0.2756, 0.0713, 0.2582], ["La", 0.3196, 0.4669, 0.3508], ["O", 0.4358, 0.701, 0.7337], ["O", 0.8605, 0.6927, 0.4932], ["La", 0.3496, 0.1265, 0.8023], ["O", 0.5127, 0.1846, 0.2905], ["Ba", 0.9047, 0.1098, 0.0714], ["Ba", 0.1748, 0.9064, 0.2311], ["Ba", 0.9337, 0.8136, 0.057], ["O", 0.7227, 0.9254, 0.3896], ["O", 0.7548, 0.6729, 0.6997], ["O", 0.0345, 0.4422, 0.9632], ["La", 0.8544, 0.5235, 0.5923], ["O", 0.7672, 0.0677, 0.9095], ["Ba", 0.1841, 0.5233, 0.1057], ["O", 0.9837, 0.9075, 0.856], ["O", 0.7821, 0.9547, 0.1196], ["Ba", 0.5545, 0.5688, 0.5931], ["O", 0.5143, 0.3605, 0.5105], ["O", 0.2544, 0.3429, 0.1802], ["La", 0.6944, 0.6147, 0.8645], ["O", 0.5196, 0.3175, 0.9911], ["Ba", 0.1711, 0.9232, 0.5713], ["O", 0.5228, 0.2873, 0.7316], ["O", 0.5081, 0.9205, 0.2464], ["O", 0.4782, 0.412, 0.2295], ["O", 0.6109, 0.6193, 0.2172], ["La", 0.6081, 0.3307, 0.3451], ["La", 0.3647, 0.3185, 0.5972], ["O", 0.7722, 0.2194, 0.7462], ["O", 0.9692, 0.2022, 0.895], ["O", 0.8474, 0.9237, 0.6326], ["O", 0.7546, 0.1839, 0.3483], ["La", 0.4289, 0.2399, 0.1266], ["La", 0.1655, 0.2304, 0.2909], ["O", 0.5139, 0.8378, 0.9728], ["O", 0.3025, 0.5493, 0.9607], ["La", 0.2747, 0.6564, 0.6385], ["La", 0.1618, 0.9041, 0.9077], ["La", 0.3856, 0.7057, 0.9234], ["O", 0.7343, 0.4219, 0.4842], ["Ba", 0.9496, 0.7617, 0.7117], ["La", 0.025, 0.6891, 0.3911], ["O", 0.2517, 0.3321, 0.4386], ["Ba", 0.1402, 0.5054, 0.8115], ["O", 0.7401, 0.4066, 0.2295], ["Ba", 0.1398, 0.2535, 0.9914], ["Ba", 0.9066, 0.0226, 0.4477], ["La", 0.6662, 0.9336, 0.9515], ["O", 0.2695, 0.3087, 0.8255], ["La", 0.6046, 0.4719, 0.0959], ["O", 0.6203, 0.6892, 0.4625], ["O", 0.1965, 0.7267, 0.8204], ["O", 0.1064, 0.7154, 0.5694], ["O", 0.2838, 0.8387, 0.0464], ["O", 0.768, 0.4733, 0.9758], ["La", 0.8887, 0.3088, 0.3441], ["O", 0.0508, 0.8663, 0.3832], ["O", 0.7658, 0.7557, 0.9634], ["O", 0.876, 0.6658, 0.2347], ["La", 0.8817, 0.3621, 0.8415], ["La", 0.6737, 0.3102, 0.6222], ["Ba", 0.4595, 0.8811, 0.6881], ["O", 0.7346, 0.452, 0.7246], ["La", 0.6258, 0.1853, 0.8667], ["O", 0.3814, 0.5951, 0.4781], ["O", 0.5638, 0.068, 0.0731], ["La", 0.9031, 0.0599, 0.767]]}, "run_times": ["r²SCAN and HSE06 on the channel's crystal in our DFT code (8 atoms): 44 s on 16 vCPUs (Intel Xeon).", "melt, quench and vibrations of the glass with PET-MAD, 6 runs (92 atoms): 1,150 to 1,596 s each on 4 vCPUs (AMD EPYC).", "r²SCAN relaxation of the glass in our DFT code, 6 runs (92 atoms): 134 to 683 s each on 16 vCPUs (AMD EPYC, Intel Xeon).", "levels of the glass in our DFT code, once with HSE06 and twice with dielectric-dependent PBE0, 6 runs (92 atoms): 277 to 799 s each on 16 vCPUs (AMD EPYC, Intel Xeon).", "melt and quench of the insulator on the channel with PET-MAD, 10 runs (212 atoms): 581 to 972 s each on 16 vCPUs (AMD EPYC, Intel Xeon).", "r²SCAN relaxation of the stack in our DFT code, 10 runs (212 atoms): 430 to 1,170 s each on 16 vCPUs (AMD EPYC, Intel Xeon)."]}